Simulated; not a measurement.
{"formula": "SrPdGe", "space_group": "I4_1md", "property": "plasma frequency and Fermi velocity", "method": {"name": "r²SCAN", "program": "The DFT code and BoltzTraP2 26.3.1", "known_error": "In our tests on 28 metals, its plasma frequencies missed the measured ones by 13% in the median and were mostly too high, most of all in the magnets Fe and FeSn, at 1.7 and 2.6 times the measured."}, "notes": ["BoltzTraP2 interpolated the bands from 840 irreducible k-points. The sums over the Fermi surface are at 300 K, without spin–orbit coupling. The plasma frequency is Drude's, unscreened. All electrons are taken to have one mean free path λ, which isn't calculated. Correlations that make electrons heavier are left out."], "values": {"plasma_frequency_eV": 2.81, "rms_fermi_velocity_1e5_m_per_s": 4.22, "resistivity_times_mean_free_path_1e-16_ohm_m2": 29.8, "lowest_plasma_frequency_eV": 2.72, "highest_plasma_frequency_eV": 2.98, "resistivity_times_mean_free_path_along_best_axis_1e-16_ohm_m2": 26.2, "resistivity_times_mean_free_path_along_worst_axis_1e-16_ohm_m2": 41.3}, "structure": {"cell": {"a": 4.504, "c": 14.232}, "sites": [["Sr", "4a", 0, 0, 0], ["Pd", "4a", 0, 0, 0.4104], ["Ge", "4a", 0, 0, 0.5828]], "relaxed_in": "r²SCAN", "starting_structure": "a calculated one from the Alexandria database"}, "ground_state": {"method": "r²SCAN", "program": "dft", "energy_above_hull_meV_per_atom": 34, "magnetic_order": "none"}, "notes_on_the_results": {"notes": ["The plasma frequency is 2.72 eV in the ab plane and 2.98 along c, with a root mean square of 2.81. On their own k-mesh, these sums have 0.41 states per eV and atom at the Fermi level.", "The resistivity times λ is 26.2 × 10⁻¹⁶ Ω m² in the ab plane and 41.3 along c, with a harmonic mean of 29.8.", "The remaining notes are on the crystal's structure and ground state.", "The crystal lies 34 meV per atom above another structure of this formula, one from Alexandria in space group P2_1/c."]}, "run_times": {"this_property": ["r²SCAN single point with band energies, 2 runs (6 atoms, 288 k-points): 10 s (bands at 60 k-points) and 12 s (bands at 161 k-points) on 4 vCPUs (AMD EPYC).", "r²SCAN single point with band energies, 5 runs (6 atoms, 288 k-points): from 9 s (bands at 320 k-points) to 33 s (bands at 840 k-points) on 16 vCPUs, summing to 1.8 min.", "BoltzTraP2, band interpolation and Boltzmann transport, 4 runs (6 atoms, 6 bands): from 7 s (161 irreducible k-points) to 14 s (840 irreducible k-points) on 4 vCPUs (Intel Xeon), summing to 39 s.", "Together these used 32 vCPU-minutes."]}}